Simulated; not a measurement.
{"formula": "Sr2LaPt", "space_group": "Amm2", "property": "electric field gradients and quadrupole couplings", "method": {"name": "r²SCAN", "program": "our DFT code", "known_error": "In our tests on 74 crystals, 83 quadrupole couplings of various elements lay typically 10% from the measured ones, and within 25% four times in five, though small ones can be far off."}, "notes": ["The gradients are for atoms at rest. Vzz is the tensor's principal value of largest size. A coupling is the size of eQVzz/h, for the isotope's tabulated quadrupole moment Q (Stone, IAEA, INDC(NDS)-0833, 2021). A site's number counts its element's sites in the structure's order. The gradients are calculated with harder PAW data than usual, which can change the gradients at elements other than Pt by about a tenth.", "Spin–orbit coupling is left out, which can move the gradients at and beside Pt. In our tests it moved some heavy elements' by next to nothing, and Bi's in Bi₂Se₃ by over half.", "The gradient at Pt is what is left of large parts that cancel. In our repeats of gradients over 0.3 × 10²¹ V/m² that passed our other checks, our DFT code's and VASP's sizes differed by over a quarter at 3 of 36 sites of Pd and 12 of 55 of Pt."], "caution": "Some of these results are doubtful; see the notes after them.", "values": {"sites": {"Sr1": {"Vzz_1e21_V_per_m2": -3.3, "asymmetry": 0.84, "isotope": "87Sr", "quadrupole_coupling_size_MHz": 24.3, "highest_NQR_line_MHz": 3.81}, "Sr2": {"Vzz_1e21_V_per_m2": -3.43, "asymmetry": 0.74, "isotope": "87Sr", "quadrupole_coupling_size_MHz": 25.3, "highest_NQR_line_MHz": 4.02}, "La": {"Vzz_1e21_V_per_m2": 12.1, "asymmetry": 0.23, "isotope": "139La", "quadrupole_coupling_size_MHz": 60.3, "highest_NQR_line_MHz": 12.8}}}, "structure": {"cell": {"a": 4, "b": 4.31, "c": 18.341}, "sites": [["Sr", "2a", 0, 0, 0], ["Sr", "2b", 0.5, 0, 0.3214], ["La", "2a", 0, 0, 0.6685], ["Pt", "2b", 0.5, 0, 0.1472]], "relaxed_in": "r²SCAN", "starting_structure": "a calculated one from the Alexandria database"}, "ground_state": {"method": "r²SCAN", "program": "our DFT code", "energy_above_hull_meV_per_atom": 63, "magnetic_order": "none"}, "notes_on_the_results": {"notes": ["By Löwdin's projections, Pt's d orbitals hold 9.04 electrons, and dxy + dx²−y² − (dxz + dyz)/2 − dz² is −0.06, with z along the axis of Vzz. These counts move charge from anions to cations, so they compare only between sites with like neighbours, and to about 0.03 electron. A positive imbalance makes Vzz more positive, but uneven p orbitals, which aren't counted, often outweigh it.", "At Sr1, Sr2 and La, a coarser mesh of k-points may change the gradient by up to a quarter, or by 0.04 × 10²¹ V/m² where it is small.", "Where the asymmetry is near 1, Vzz's sign and axis say little.", "The remaining notes are on the crystal's structure and ground state.", "Another structure of this formula, one from Alexandria in space group P4/nmm, lies 52 meV per atom below the crystal."]}, "run_times": {"this_property": ["Our DFT code, r²SCAN single point with electric field gradients, 2 runs (4 atoms, 800 eV cutoff): 53 s (2,500 k-points) and 2.8 min (6,048 k-points) on 16 vCPUs (Intel Xeon).", "Our DFT code, r²SCAN single point (4 atoms, 1,404 k-points): 67 s on 4 vCPUs (Intel Xeon).", "Together these used 63 vCPU-minutes."]}}